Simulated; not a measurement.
{"formula": "K3Cu2Br2Cl5", "space_group": "I4/mmm", "property": "altermagnetism and spin splitting", "method": {"name": "r²SCAN+U+rVV10 (U = 3 eV on Cu)", "program": "dft", "known_error": "Its classing of a given order agreed with a second analysis for all 137 antiferromagnets in our tests, so it is as sure as the calculated order and structure."}, "notes": ["These values belong to the calculated collinear order, which may well not be the real one, and another order would have others.", "In the calculated order, spins are opposed in all of the Cu–Cu pairs at 4.74 Å and in none at 4.86 Å. The real crystal's pattern can be another.", "The remaining notes are on the crystal's structure and ground state.", "r²SCAN+U+rVV10 can choose the wrong magnetic order, or give one to a crystal that really has none."], "caution": "The crystal's structure or ground state is in some doubt; see the notes after the results.", "structure": {"cell": {"a": 4.86, "c": 25.029}, "sites": [["K", "2a", 0, 0, 0], ["K", "4e", 0, 0, 0.1744], ["Cu", "4e", 0, 0, 0.4053], ["Br", "4e", 0, 0, 0.3058], ["Cl", "2b", 0, 0, 0.5], ["Cl", "8g", 0, 0.5, 0.0915]], "relaxed_in": "r²SCAN+U+rVV10 (U = 3 eV on Cu)", "starting_structure": "a calculated one from the Alexandria database"}, "values": {"is_altermagnet": false, "largest_spin_moment_within_a_sphere_μB": 0.42}, "ground_state": {"method": "r²SCAN+U+rVV10", "program": "dft", "energy_above_hull_meV_per_atom": 30, "magnetic_order": "antiferromagnetic"}, "notes_on_the_results": {"notes": ["It isn't an altermagnet, since an inversion takes one spin's atoms to the other's, which makes the two spins' bands the same at every k-point. None of the orders that were searched is one.", "The remaining notes are on the crystal's structure and ground state.", "The crystal comes out as a metal with its U, which suits insulators: a U favours moments, and an order of charges or orbitals that would open a gap can be missed."]}}